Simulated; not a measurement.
{"formula": "Ag9Zn2Sn", "space_group": "P4/mmm", "property": "Mössbauer parameters", "of": {"nucleus": "119Sn"}, "method": {"name": "r²SCAN", "program": "dft", "known_error": "In our tests its isomer shifts missed 27 measured ones by 0.12 mm/s on average, and its splittings were typically a quarter off, and too large for tin(II)."}, "notes": ["The parameters are for atoms at rest. Velocities are for the γ ray of 23.87 keV. The splitting has the sign of eQVzz, for the excited level's tabulated quadrupole moment Q of −132 mb (Stone, IAEA, INDC(NDS)-0833, 2021).", "The isomer shift is against CaSnO₃ or SnO₂, from the density at the nucleus by a straight line that is fitted to the measured shifts of 27 sites. How well it ranks similar crystals hasn't been tested.", "Spin–orbit coupling is left out, which can move the gradients at and beside Sn. In our tests it moved some heavy elements' by next to nothing, and Bi's in Bi₂Se₃ by over half.", "The remaining notes are on the crystal's structure and ground state.", "r²SCAN puts grey tin, the reference for Sn, about 0.1 eV per atom too far below white tin, the metal (against the real difference in Mehl et al., arXiv:2010.07168). So a metal's formation energy can be about 0.1 eV too high for each Sn atom, as our fit to measured intermetallics also finds, with a wide scatter. That changes its energy above the hull only where elemental Sn is a competing phase."], "structure": {"cell": {"a": 4.161, "c": 11.964}, "sites": [["Ag", "1a", 0, 0, 0], ["Ag", "2e", 0, 0.5, 0.5], ["Ag", "2g", 0, 0, 0.3397], ["Ag", "4i", 0, 0.5, 0.1786], ["Zn", "2h", 0.5, 0.5, 0.3393], ["Sn", "1c", 0.5, 0.5, 0]], "relaxed_in": "r²SCAN", "starting_structure": "a calculated one from the Alexandria database"}, "values": {"sites": {"Sn": {"isomer_shift_mm_per_s": 2.05, "quadrupole_splitting_mm_per_s": -0.1, "Vzz_1e21_V_per_m2": 1.19, "asymmetry": 0, "Vzz_axis": "along c"}}}, "ground_state": {"method": "r²SCAN", "program": "dft", "energy_above_hull_meV_per_atom": 30, "magnetic_order": "none"}, "notes_on_the_results": {"notes": ["At Sn, a coarser mesh of k-points changes the quadrupole splitting by 0.01 mm/s.", "By Löwdin's projections, Sn's valence shell holds 1.68 s and 3.32 p electrons, of which the p orbital along the axis of Vzz holds 1.13 electrons, and the two across it 1.09 each on average. These counts move charge from anions to cations, so they compare only between sites with like neighbours, and to about 0.03 electron. In our tests an imbalance of under 0.2 electron followed the gradient poorly. In a few test crystals an s electron was worth about +3.6 mm/s of shift, and a p electron −0.4."]}, "run_times": {"this_property": ["r²SCAN single point with electric field gradients (12 atoms, 968 k-points): 29 s on 16 vCPUs (Intel Xeon).", "r²SCAN single point with electric field gradients (12 atoms, 432 k-points): 45 s on 4 vCPUs (Intel Xeon).", "r²SCAN single point (12 atoms, 432 k-points): 47 s on 4 vCPUs (Intel Xeon).", "Together these used 14 vCPU-minutes."]}}